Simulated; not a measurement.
{"formula": "Fe2CoSi", "space_group": "P4mm", "property": "electric field gradients and quadrupole couplings", "method": {"name": "r²SCAN", "program": "dft", "known_error": "In our tests on 74 crystals, none a known magnet or with a U, 83 quadrupole couplings lay typically 10% from the measured ones, but small ones can be far off, and in four salts with nearly degenerate d orbitals Fe's Mössbauer splittings were mostly 1.6 to 3 times too large."}, "notes": ["The gradients are for atoms at rest. Vzz is the tensor's principal value of largest size. A coupling is the size of eQVzz/h, for the isotope's tabulated quadrupole moment Q (Stone, IAEA, INDC(NDS)-0833, 2021). A site's number counts its element's sites in the structure's order.", "The gradients are those of the magnetic state, whose order, uneven filling of the orbitals or slight distortion can give a site a gradient or an asymmetry that the structure's symmetry forbids. Where it makes a site's atoms differ, the largest is given. An NQR line leaves out the hyperfine field of that order, which would split it.", "The remaining notes are on the crystal's structure and ground state.", "r²SCAN puts the magnetic metals Cr, Fe and Co too low in energy beside many of their compounds, so one that has been made can seem unstable, most of all where that element is among its competing phases.", "r²SCAN can give a metal moments that are too large, or that the real one lacks, and can choose the wrong order."], "caution": "Some of these results are doubtful; see the notes after them.", "values": {"sites": {"Fe1": {"Vzz_1e21_V_per_m2": -1.56, "asymmetry": 0.0}, "Fe2": {"Vzz_1e21_V_per_m2": 2.55, "asymmetry": 0.0}, "Co": {"Vzz_1e21_V_per_m2": -4.25, "asymmetry": 0.0, "Vzz_axis": "along c (towards a neighbouring Fe)", "isotope": "59Co", "quadrupole_coupling_size_MHz": 43.2, "highest_NQR_line_MHz": 9.26}, "Si": {"Vzz_1e21_V_per_m2": -1.09, "asymmetry": 0.0}}}, "structure": {"cell": {"a": 2.836, "c": 5.447}, "sites": [["Fe", "1a", 0, 0, 0], ["Fe", "1b", 0.5, 0.5, 0.2536], ["Co", "1a", 0, 0, 0.5169], ["Si", "1b", 0.5, 0.5, 0.7608]], "relaxed_in": "r²SCAN", "starting_structure": "a calculated one from the Alexandria database"}, "ground_state": {"method": "r²SCAN", "program": "dft", "energy_above_hull_meV_per_atom": 102, "magnetic_order": "antiferromagnetic"}, "notes_on_the_results": {"notes": ["By Löwdin's projections, Co's d orbitals hold 7.94 electrons, and dxy + dx²−y² − (dxz + dyz)/2 − dz² is −0.08, with z along the axis of Vzz. These counts move charge from anions to cations, so they compare only between sites with like neighbours, and to about 0.03 electron. A positive imbalance makes Vzz more positive, but uneven p orbitals, which aren't counted, often outweigh it.", "At Fe1, Fe2 and Si, a coarser mesh of k-points may change the gradient by up to a quarter, or by 0.04 × 10²¹ V/m² where it is small.", "The remaining notes are on the crystal's structure and ground state.", "Another structure of this formula, one from the Materials Project in space group F-43m, lies 89 meV per atom below the crystal."]}, "run_times": {"this_property": ["r²SCAN single point with electric field gradients, 2 runs (8 atoms, spin-polarised): 26 s (1,936 k-points) and 61 s (4,410 k-points) on 16 vCPUs (AMD EPYC).", "r²SCAN single point (8 atoms, 2,312 k-points, spin-polarised): 30 s on 16 vCPUs (AMD EPYC).", "Together these used 31 vCPU-minutes."]}}